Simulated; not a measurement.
{"formula": "Rb2NaCoF6", "space_group": "Immm", "property": "lattice thermal conductivity", "of": {"temperature_K": 300}, "method": {"name": "the phonons' Boltzmann equation with three-phonon, four-phonon and isotope scattering but none by spins, and wave-like tunnelling between branches, on forces from r²SCAN+U", "program": "The DFT code, phono3py 4.13 and FourPhonon 1.3, with our own scripts for the force constants", "known_error": "Our test against measurement left out runs that failed such a check."}, "notes": ["Those differ slightly, which adds to the error of any difference between the runs, and can by itself fail a check.", "The crystal is taken as perfectly ordered, and any mixing of its elements on one kind of site, as in a solid solution, would usually lower the conductivity, and greatly if their masses differ widely.", "The forces are those of the antiferromagnetic state that was calculated, at 0 K. Heat that the spins carry is left out, and so is their scattering of phonons. That scattering would lower the lattice's part, above all where the spins are disordered. In our test at 300 K, MnF₂, MnO and MnTe, and NiO and Fe₂O₃ with a U, came out at 0.7 to 1.4 times their measured conductivities, but Cr₂O₃ at 3.4 times.", "An element's sites are numbered in the order in which the structure lists them.", "Wavevectors q are in the reciprocal axes of the conventional cell.", "The remaining notes are on the crystal's structure and ground state.", "In our tests on five chlorides and bromides, the gap in r²SCAN with a U was up to 1.5 eV too narrow. We have tested no fluoride, whose gap may be several eV too narrow.", "r²SCAN+U can choose the wrong magnetic order, or give one to a crystal that really has none.", "With a U, an order of the d orbitals can distort a crystal far more than it really does."], "caution": "Some of these results are doubtful; see the notes after them.", "values": {"conductivity_W_per_m_K": null}, "structure": {"cell": {"a": 5.897, "b": 5.955, "c": 8.448}, "sites": [["Rb", "4i", 0, 0, 0.2508], ["Na", "2b", 0, 0.5, 0.5], ["Co", "2d", 0.5, 0, 0.5], ["F", "4j", 0.5, 0, 0.269], ["F", "8n", 0.2262, 0.2697, 0]], "relaxed_in": "r²SCAN+U (U = 2.3 eV on Co)", "starting_structure": "a calculated one from the Materials Project"}, "ground_state": {"method": "r²SCAN+U", "program": "dft", "energy_above_hull_meV_per_atom": 0, "magnetic_order": "antiferromagnetic"}, "notes_on_the_results": {"notes": ["The conductivity isn't settled, since the fitted force constants miss the harmonic forces by 8.9%, where the limit is 5%. That is a failure of the fit, which in a magnet or a metal can come of the electrons changing their state as the atoms move.", "The fitted force constants miss the cubic forces by 33.8%, where the limit is 25%. That is a failure of the fit, which in a magnet or a metal can come of the electrons changing their state as the atoms move. The solution itself came to 1.77 W/(m K), as a mean over directions. That and the figures below may be far off, and count as no values. The force constants were fitted to the forces in 64 randomly displaced supercells, with Born charges found by perturbation theory with PBEsol+U, on the crystal as relaxed in that, with a U of 3.32 eV on Co.", "By direction, the solution came to 1.80 W/(m K) along a, 1.73 along b and 1.79 along c.", "The heat capacity is 2.50 MJ/(m³ K). In displacements as large as classical thermal motion's, the cubic forces are 26% of the harmonic ones. The strongest bonds set that figure, which says little of a loosely held atom. Over all the modes, most of which carry little heat, the phonons' widths are on average 7.4% of their frequencies. Four-phonon collisions make 10% of the scattering of those that carry the heat.", "Half of the heat is carried by phonons below 52 cm⁻¹, and nine tenths below 138, in a spectrum that reaches 544 and whose widest gap runs from 400 to 439. Half is carried by free paths of over 13 nm, in modes that hold 1.0% of the heat capacity. Half is carried by phonons that are faster than 2.3 km/s, and half by those that live longer than 5.6 ps. These medians follow whichever modes still carry the heat, so more scattering can raise them.", "By frequency, in steps of 50 cm⁻¹ from zero, the shares of the heat are 47, 39, 5, 0, 2 and 4%, with 4% above 300. By branch, counted from the lowest at each wavevector, the first 6 carry 22, 29, 31, 1, 1 and 1%, and the other 24 together 14%.", "These are the 8 modes with the largest shares of the heat on this mesh of 810 wavevectors, each with its number of equivalent wavevectors, its frequency, speed and lifetime, and their joint share: branch 3 at q = (1/9, 1/9, 1/5), ×8, 52 cm⁻¹, 3.9 km/s, 8.0 ps, 3.3%; branch 3 at q = (0, 1/9, 1/5), ×4, 45 cm⁻¹, 4.2 km/s, 10 ps, 2.8%; branch 3 at q = (1/9, 0, 1/5), ×4, 45 cm⁻¹, 4.2 km/s, 10 ps, 2.7%; branch 3 at q = (1/9, 0, 0), ×2, 27 cm⁻¹, 4.3 km/s, 19 ps, 2.7%; branch 3 at q = (0, 1/9, 0), ×2, 28 cm⁻¹, 4.4 km/s, 18 ps, 2.5%; branch 3 at q = (0, 0, 1/5), ×2, 35 cm⁻¹, 4.2 km/s, 12 ps, 2.2%; branch 3 at q = (1/9, 1/9, 0), ×4, 38 cm⁻¹, 4.0 km/s, 10 ps, 2.2%; branch 2 at q = (1/9, 1/9, 1/5), ×8, 29 cm⁻¹, 2.5 km/s, 9.4 ps, 1.6%. The modes nearest Γ also stand for the longer waves that the mesh misses, so their shares, and those of the lowest frequencies, depend on the mesh.", "It would be 11% higher without four-phonon scattering, the same with one isotope of each element, and the same by relaxation times, which treat every collision as resisting the flow. Tunnelling between modes gives 15% of it, or 0.27 W/(m K), which is left out of the shares of the heat above. Our own correction for the longest sound waves, which phono3py's mesh samples poorly, gives 10% of the conductivity. In grains of 100 nm, whose walls scatter every phonon, it is 1.52 W/(m K), or 86% as much. That includes 0.27 W/(m K) of tunnelling, which was calculated again with the walls' scattering added to the modes' widths. Of the heat in those grains, tunnelling aside, half is carried below 55 cm⁻¹ and nine tenths below 236, and the lowest three branches carry 79%. With tunnelling, the conductivity within such a grain is 1.54 W/(m K) along a, 1.49 along b and 1.53 along c. Tunnelling isn't calculated again for the mean values without four-phonon scattering and with one isotope of each element, but is held at 0.27 W/(m K).", "By the fitted force constants, the lowest optical mode at Γ is 86 cm⁻¹, with 100% of its kinetic energy on F (100% on F2); and the lowest mode of the waves that double the cell, at q = (0, 1/2, 1/2), is 68 cm⁻¹, with 70% of its kinetic energy on Rb, 18% on F (12% on F2) and 12% on Co. A mode can be low because its atoms are heavy, so these shares needn't show which atom is held most loosely.", "At 300 K its phonons are strongly damped. Heat then also shifts their frequencies, which is left out, and can change the value by a third or more.", "A separate calculation of its harmonic spectrum, by frozen waves, found no imaginary mode at its own wavevectors.", "The remaining notes are on the crystal's structure and ground state.", "The crystal's structure is within 0.1 Å of space group Fm-3m.", "The crystal's relaxation began in space group Fm-3m with 10 atoms in the primitive cell, and didn't keep that symmetry."]}, "run_times": {"this_property": ["Drawing of randomly displaced supercells: 2 s on 4 vCPUs (AMD EPYC).", "r²SCAN+U single point, with its SCF unconverged, 4 runs (spin-polarised): from 11 min (100 atoms, 4 k-points) to 21 min (100 atoms, 6 k-points) on 16 vCPUs (AMD EPYC), summing to 57 min.", "r²SCAN+U single point, 4 runs (spin-polarised): from 20 min (100 atoms, 6 k-points) to 30 min (100 atoms, 4 k-points) on 32 vCPUs (AMD EPYC), summing to 99 min.", "r²SCAN+U single point, 2 runs (60 atoms, spin-polarised): 12 min (6 k-points) and 24 min (2×2×2 k-mesh) on 16 vCPUs (AMD EPYC).", "r²SCAN+U single point, 62 runs (spin-polarised): from 38 s (60 atoms, 2×2×2 k-mesh) to 9.6 min (100 atoms, 2×2×2 k-mesh) on 16 vCPUs, summing to 4.2 h.", "PBEsol+U single point, 4 runs (20 atoms, spin-polarised): from 10 s to 19 s (both of those: 24 k-points, light settings) on 4 vCPUs (AMD EPYC), summing to 54 s.", "PBEsol+U search for the lowest filling of the orbitals, 2 runs (20 atoms, 8 k-points, spin-polarised, light settings): 5 to 31 s each on 4 vCPUs (AMD EPYC).", "PBEsol+U relaxation, 2 runs (20 atoms, spin-polarised): 10 s (36 k-points, 6 steps) and 13 s (150 k-points, 2 steps) on 16 vCPUs (AMD EPYC).", "PBEsol+U single point with band energies, 2 runs (20 atoms, 150 k-points, spin-polarised): 12 s (bands at 29 k-points) and 19 s (bands at 72 k-points) on 16 vCPUs (AMD EPYC).", "PBEsol+U DFPT permittivity and Born charges with their ground state (20 atoms, 72 k-points, 288-point k-mesh for the field's response in a reduced basis, spin-polarised): 3.8 min on 16 vCPUs (AMD EPYC).", "phono3py and FourPhonon, phonon Boltzmann transport with three-phonon scattering and randomly sampled four-phonon processes, after a fit of force constants to given forces (10 atoms, 810 three-phonon q-points): 3.8 min on 16 vCPUs (AMD EPYC).", "Together these used 146 vCPU-hours."]}}